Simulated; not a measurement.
{"series": "the O vacancy + H₂ → 2 H on its cations, at the vacancy that O122 leaves in a stack of amorphous Al₂O₃ on amorphous InGa₃Zn₂O₈, and in stacks made from the same glass, by the channel's share of In among In and Ga", "what_changes": "the channel's share of In among In and Ga, and with it the glass's own bonds and built-in field, as it rearranged when its cations were replaced. So a change between members is partly an accident of this small cell, and needn't have the sign of the mean over a film", "about": "These values are gathered from the members' own records, and the series may have further members that aren't given here. A pair of members is compared in the methods that have both. The methods disagree on it if two put it in opposite orders, each by more than any stated margin, and it's otherwise too close to tell if one is within that margin. Signs are counted likewise. A percentage is null where the mean size is within the margin. Agreement between methods doesn't show that they're right.", "quantities": [{"quantity": "the reverse barrier, in eV", "methods_and_checks": ["Plane-wave PAW DFT, with waves that fade out about a cutoff of 510 eV and end at 561, the one k-point (¼, ¼, ¼) and 0.01 eV of Gaussian smearing. A learned potential proposed each route, and r²SCAN and HSE06 each relaxed its ends and its elastic band, unless a member's note says otherwise. The other hybrids are single points on HSE06's path, and the other functionals on r²SCAN's. Each member has its own lowest route, so the partner atoms can differ, as well as what the series changes. A route has a start and an end. Each is this route's own local minimum, with the reactants or the products side by side, and their lowest form can lie well under it. A site alone was relaxed once from the clean stack's structure, with no search for lower forms. Against 10 measured activation energies of H₂'s reaction with dangling bonds and of the H's loss, with zero-point terms, HSE06 was 0.35 eV off on average (16% of their size). That missed our marks, but beat predicting no change between like cases. The others' mean misses were: HISS 0.36 eV (17%), r²SCAN 0.39 eV (18%). At the Si and Ge of a channel, its barriers counted from H₂ in the gas were on average 0.33 eV too low (21%), and its energies to free an H atom 0.48 eV too high (18%). Some of the measured barriers count from H₂ dissolved in the oxide, which could move that first error by 0.1 eV (6%) either way. Those are all in Si, SiGe, SiC or SiO₂, and no other material's, passivant's or step's energy was checked."], "members": [{"member": "25%: a vacancy of O, with amorphous InGa₃Zn₂O₈", "note": "The two paths differ in whether O82–Al176 and O82–Al149 change, so some of the functionals' spread may come from that.", "HSE06": 1.65, "HISS": 1.82, "r²SCAN": 1.67, "r²SCAN+rVV10": 1.66, "RPBE": 1.52}, {"member": "50%: a vacancy of O, with amorphous InGaZnO₄", "note": "The two paths differ in whether Ga6–O258 and Zn59–O84 change, so some of the functionals' spread may come from that.", "HSE06": 0.91, "HISS": 1.06, "r²SCAN": 0.81, "r²SCAN+rVV10": 0.8, "RPBE": 0.86}, {"member": "75%: a vacancy of O, with amorphous In₃GaZn₂O₈", "note": "In HSE06 and r²SCAN an atom over 5 Å away moves by over 0.4 Å between the ends, so the energies may include a change in the stack itself. The two paths differ in whether O134–Al171, Al159–O249 and Al170–O222 change, so some of the functionals' spread may come from that.", "HSE06": 0.3, "HISS": 0.44, "r²SCAN": 0.28, "r²SCAN+rVV10": 0.28, "RPBE": 0.29}], "agreement": {"margin": 0.05, "all methods": {"on_each_member's_sign": {"agree": 3, "disagree": 0}, "on_each_pair's_order": {"agree": 3, "disagree": 0}}, "HISS against HSE06": {"on_each_member's_sign": {"agree": 3, "disagree": 0}, "on_each_pair's_order": {"agree": 3, "disagree": 0}, "mean_difference": 0.153, "mean_absolute_difference_as_percent_of_the_mean_size": 16.1, "mean_absolute_difference_in_changes_between_members_as_percent_of_their_mean_size": 2.2}, "r²SCAN against HSE06": {"on_each_member's_sign": {"agree": 3, "disagree": 0}, "on_each_pair's_order": {"agree": 3, "disagree": 0}, "mean_difference": -0.0333, "mean_absolute_difference_as_percent_of_the_mean_size": 4.9, "mean_absolute_difference_in_changes_between_members_as_percent_of_their_mean_size": 8.9}, "r²SCAN+rVV10 against HSE06": {"on_each_member's_sign": {"agree": 3, "disagree": 0}, "on_each_pair's_order": {"agree": 3, "disagree": 0}, "mean_difference": -0.04, "mean_absolute_difference_as_percent_of_the_mean_size": 4.9, "mean_absolute_difference_in_changes_between_members_as_percent_of_their_mean_size": 8.9}, "RPBE against HSE06": {"on_each_member's_sign": {"agree": 3, "disagree": 0}, "on_each_pair's_order": {"agree": 3, "disagree": 0}, "mean_difference": -0.0633, "mean_absolute_difference_as_percent_of_the_mean_size": 6.6, "mean_absolute_difference_in_changes_between_members_as_percent_of_their_mean_size": 8.9}}}]}